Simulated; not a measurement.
{"subject": "A step of wet etching: the Si–H bond of Si–H on the dimer of a nine-atom cage cut from Si(100) and capped with H, attacked in water by HF₂⁻ with NH₄⁺, with 3 further water molecules", "context": "The cluster is a free molecule that stands for one site of silicon, with no lattice to hold it. The etchant is met in buffered HF. Clusters and etchants are crossed systematically, so this needn't be a workable etch, and one step's rate isn't a film's etch rate.", "cluster_smiles": "[SiH2]1[SiH]2[SiH2][SiH]3[SiH2][SiH]1[SiH2][Si:1]3([H:2])[SiH2]2", "etchant_smiles": "[F-:3].F.[NH4+]", "numbered_atoms": "1 is the centre, 2 leaves it, and 3 or an atom like it attacks. Protons on N, O, S and halogens are free to move, so the names are of the starting forms.", "total_charge": 0, "method": {"search": "A learned potential (OrbMol-v2), with a correction for the solvent that we fitted to DFT, searched at random for the complexes, intermediates and saddles, with protons passing directly or by way of the other molecules. It kept only paths on which the named etchant breaks the named bond, though a water may bind the centre too, and which leave the cluster's other bonds whole. So an attack by another of the molecules, on another bond or on a capping group may be faster. Most of that search ran on a quicker network that we taught to copy the potential, which then refined the lowest. All structures are closed shells, so no path by way of radicals, or of the solid's own electrons and holes, was searched.", "structures_and_vibrations": "B3LYP-D4 in PySCF, in a C-PCM continuum of water with SMD's radii (but at least 2 Å for metals), then converged the lowest candidates, followed each saddle downhill to both its ends by relaxations in short steps, and gave the vibrations, by differences of its forces. Its basis is def2-SVP on H to F, and def2-TZVP on heavier atoms without the main groups' f functions, with diffuse functions on N, chalcogens and halogens. Every structure, vibration and energy here is from DFT or beyond. ", "energies": "Final energies are single points by PySCF, in the def2-TZVPD basis with density fitting, in SMD's continuum of water at 25 °C, with SMD18's radii for Br and I and at least 2 Å for each metal. Elements past Kr have def2's scalar-relativistic core potentials, and there is no other relativity, no spin–orbit coupling and no counterpoise correction. The second continuum is C-PCM, with 1.2 times the van der Waals radii (1.32 Å for H, and at least 2.4 Å for metals) and no surface tensions. The values in a vacuum are on the same structures. There most ions with two or more negative charges don't bind their last electrons, which only the basis holds in. CCSD(T) is a composite estimate of its basis limit in a vacuum, with ωB97M-V's solvation energy added: Hartree–Fock in quadruple zeta, MP2's correlation extrapolated from triple and quadruple zeta (both by PySCF), and Psi4's DLPNO-CCSD(T) less its local MP2 in triple zeta, with its normal cut-offs, but for a tight one on pairs and looser ones on triples. The bases are jun-cc-pV(n+d)Z for H, B to F and Al to Cl, cc-pwCVnZ for the d block, and aug-cc-pwCVnZ less its highest diffuse shell for the heavier p block, with core potentials from Cu on. The d block's outer cores and the heavier p block's d shells are correlated, and other cores are frozen. On 14 small reactions of ours, the local approximation was 0.014 eV (0.6% of their mean size) from canonical CCSD(T) on average, and at most 0.04 eV (3%), and bound every complex a little too weakly.", "charges_and_bond_orders": "Charges, Wiberg's bond orders (both in intrinsic atomic orbitals) and frontier levels are ωB97M-V's in SMD. Atoms are numbered by their lines in that point's own structure, and angles are in degrees.", "free_energies": "A free energy adds to each method's energy the zero-point and thermal terms of a rigid rotor and harmonic oscillator, with Grimme's free-rotor entropy for soft modes, at 1 mol/L. Each state is the lowest arrangement that was found for it, with no symmetry number or entropy of conformers, so values are for one bond. Changes of conformer and of hydrogen bonds, the moves of protons away from an intermediate's centre or within the reactants' and products' complexes, and a metal's uptake of water are all taken to be fast.", "barriers_and_rates": "The barrier is the largest rise in free energy along the path, from the separate reactants, their complex, or any intermediate that is reached before that rise's top. B3LYP-D4, with estimated thermal terms, judges which minima off the path are so reached. But where such a minimum seemed deep enough to raise the barrier, and its way in lay within about 30 kJ/mol of that top, ωB97M-V at 25 °C settles it for all methods. Every method's barrier is along the path that is lowest by ωB97M-V, which needn't be its own lowest. Rates are Eyring's, with no tunnelling or recrossing. The continuum is that of pure water at 25 °C at every temperature, which is a rough stand-in for a hot or concentrated bath, and its own entropy is counted in the energy. Bringing molecules together costs a gas's entropy here, so a barrier from the separate reactants probably grows too fast with temperature, by roughly 15 kJ/mol in 100 K, and these rates give no reliable activation energy."}, "known_errors": "These calculations missed their check against measurements, in every method. On 31 measured rates of molecules in water, ωB97M-V's barriers are 13 kJ/mol (17%) off on average, which is over a hundredfold in rate. It orders 49 of 53 clearly different pairs of molecules' rates rightly, but its differences are about as far off as the measured ones are large. Against 19 etch rates of Si, Ge and their compounds, each taken as one site's barrier, it's 27 kJ/mol (30%) off, and orders only 16 of 21 clear pairs rightly, so it doesn't predict selectivities. Its 22 activation energies are 30 kJ/mol (51%) too low on average. No molecule tested an oxidation, fluoride's attack on Si, or any bond of Si or Ge but Si–O, and nothing tested HfO₂, ZrO₂, a low-k film or any III–V compound but AlN. For Si–Si and Si–H bonds, ωB97M-V's barriers are 4 kJ/mol (5%) off on average against five etch rates of silicon, in baths with no oxidant. In our own tests, three new searches in place of the one, with an earlier and less thorough way of following them up, moved 102 barriers by 4 kJ/mol (6%) on average, 13 of them by over 10, and by at most 26. Converging and vibrating the structures again in a triple-zeta basis on every atom moved 21 smaller cases' barriers by 1.2 kJ/mol (1.4%) on average, and by at most 4. The forces leave out the grid's response. Adding it, on a finer grid, moved 34 structures' free energies by 0.3 kJ/mol on average (0.4% of a typical barrier), and by at most 3.", "separate_reactants": {"about": "The zero of every level is the cluster alone at 1 mol/L, and the etchant together with its waters at 1 mol/L, each in the continuum. That leaves out the coming together of HF₂⁻ and NH₄⁺ from a dilute bath, whose free energy is +11 kJ/mol by ωB97M-V at 1 mol/L, from three waters round each.", "cluster": {"centre": "Si8", "centre's_charge": 0.04, "centre's_neighbours": [{"atoms": "Si8–H21", "group": "H, which leaves", "length_ang": 1.489, "bond_order": 0.96, "charge": -0.08}, {"atoms": "Si8–Si4", "group": "SiH(Si)(Si)", "length_ang": 2.376, "bond_order": 0.98, "charge": 0.05, "angle_from_the_leaving_atom": 114}, {"atoms": "Si8–Si7", "group": "SiH₂(Si)", "length_ang": 2.353, "bond_order": 0.99, "charge": 0.24, "angle_from_the_leaving_atom": 114}, {"atoms": "Si8–Si9", "group": "SiH₂(Si)", "length_ang": 2.353, "bond_order": 0.99, "charge": 0.24, "angle_from_the_leaving_atom": 114}], "highest_filled_eV": -8.945, "lowest_empty_eV": 0.28}, "etchant_with_its_waters": {"molecules": "HF₂⁻ + NH₄⁺ + 3 H₂O", "highest_filled_eV": -11.541}}, "mechanism": "associative: the centre takes a new group, and the bond breaks afterwards", "lowest_path_found": [{"point": "the reactants' complex", "molecules": "Si₉H₁₄ + HF₂⁻ + NH₄⁺ + 3 H₂O", "free_energy_at_25_C_kJ_per_mol": {"ωB97M-V": 26.8, "PBE0-D3(BJ)": 27.5, "r²SCAN-D4": 27.8, "LC-ωPBE-D3(BJ)": 24.6, "ωB97M-V in C-PCM": 35.8}, "energy_without_thermal_terms_by_ωB97M-V_kJ_per_mol": -28.2, "centre": "Si8", "centre's_charge": 0.04, "centre's_neighbours": [{"atoms": "Si8–H9", "group": "H, which leaves", "length_ang": 1.481, "bond_order": 0.96, "charge": -0.08}, {"atoms": "Si8–Si4", "group": "SiH(Si)(Si)", "length_ang": 2.373, "bond_order": 0.97, "charge": 0.04, "angle_from_the_leaving_atom": 113}, {"atoms": "Si8–Si7", "group": "SiH₂(Si)", "length_ang": 2.353, "bond_order": 0.99, "charge": 0.23, "angle_from_the_leaving_atom": 114}, {"atoms": "Si8–Si10", "group": "SiH₂(Si)", "length_ang": 2.35, "bond_order": 0.99, "charge": 0.24, "angle_from_the_leaving_atom": 114}]}, {"point": "saddle 1", "what": "Between the two ends of its descents, Si8–F11 forms, H30 moves from O14 to F12 and H36 moves from F11 to O14.", "unstable_mode_per_cm": "10, which isn't imaginary", "that_mode_mostly_changes": ["F11–H36"], "free_energy_at_25_C_kJ_per_mol": {"ωB97M-V": 81.8, "PBE0-D3(BJ)": 87.4, "r²SCAN-D4": 87.3, "LC-ωPBE-D3(BJ)": 94.2, "ωB97M-V in C-PCM": 94.0}, "energy_without_thermal_terms_by_ωB97M-V_kJ_per_mol": 24.6, "centre": "Si8", "centre's_charge": 0.47, "centre's_neighbours": [{"atoms": "Si8–H9", "group": "H, which leaves", "length_ang": 1.492, "bond_order": 0.89, "charge": -0.16}, {"atoms": "Si8–Si4", "group": "SiH(Si)(Si)", "length_ang": 2.38, "bond_order": 0.93, "charge": 0.01, "angle_from_the_leaving_atom": 124}, {"atoms": "Si8–Si7", "group": "SiH₂(Si)", "length_ang": 2.526, "bond_order": 0.74, "charge": 0.02, "angle_from_the_leaving_atom": 88}, {"atoms": "Si8–Si10", "group": "SiH₂(Si)", "length_ang": 2.356, "bond_order": 0.94, "charge": 0.17, "angle_from_the_leaving_atom": 127}, {"atoms": "Si8–F11", "group": "F", "length_ang": 1.807, "bond_order": 0.33, "charge": -0.7, "hydrogen_bonds_accepted": 0, "angle_from_the_leaving_atom": 89}], "other_changing_bonds": [{"atoms": "F11–H36", "length_ang": 3.114, "bond_order": 0}, {"atoms": "F12–H30", "length_ang": 0.993, "bond_order": 0.59}, {"atoms": "O14–H30", "length_ang": 1.474, "bond_order": 0.22}]}, {"point": "intermediate 1", "what": "an adduct", "molecules": "Si₉H₁₄F⁻ + HF + NH₄⁺ + 3 H₂O", "free_energy_at_25_C_kJ_per_mol": {"ωB97M-V": 64.0, "PBE0-D3(BJ)": 65.6, "r²SCAN-D4": 64.3, "LC-ωPBE-D3(BJ)": 69.5, "ωB97M-V in C-PCM": 71.9}, "energy_without_thermal_terms_by_ωB97M-V_kJ_per_mol": 9.0, "centre": "Si8", "centre's_charge": 0.32, "centre's_neighbours": [{"atoms": "Si8–H9", "group": "H, which leaves", "length_ang": 1.487, "bond_order": 0.91, "charge": -0.13}, {"atoms": "Si8–Si4", "group": "SiH(Si)(Si)", "length_ang": 2.371, "bond_order": 0.95, "charge": 0.03, "angle_from_the_leaving_atom": 125}, {"atoms": "Si8–Si7", "group": "SiH₂(Si)", "length_ang": 2.453, "bond_order": 0.83, "charge": 0.08, "angle_from_the_leaving_atom": 94}, {"atoms": "Si8–Si10", "group": "SiH₂(Si)", "length_ang": 2.348, "bond_order": 0.97, "charge": 0.22, "angle_from_the_leaving_atom": 124}, {"atoms": "Si8–F11", "group": "F", "length_ang": 2.017, "bond_order": 0.21, "charge": -0.68, "hydrogen_bonds_accepted": 1, "angle_from_the_leaving_atom": 84}], "imaginary_modes_counted_as_real_per_cm": ["25i"]}, {"point": "saddle 2", "what": "Between the two ends of its descents, Si8–H9 breaks and H30 moves from F11 to H9.", "unstable_mode_per_cm": "363i", "that_mode_mostly_changes": ["H9–H30", "F11–H30", "Si8–H9"], "free_energy_at_25_C_kJ_per_mol": {"ωB97M-V": 117.6, "PBE0-D3(BJ)": 112.5, "r²SCAN-D4": 104.9, "LC-ωPBE-D3(BJ)": 125.9, "ωB97M-V in C-PCM": 121.8}, "energy_without_thermal_terms_by_ωB97M-V_kJ_per_mol": 71.0, "centre": "Si8", "centre's_charge": 0.55, "centre's_neighbours": [{"atoms": "Si8–H9", "group": "H, which leaves", "length_ang": 1.827, "bond_order": 0.35, "charge": -0.29}, {"atoms": "Si8–Si4", "group": "SiH(Si)(Si)", "length_ang": 2.374, "bond_order": 0.93, "charge": 0.0, "angle_from_the_leaving_atom": 84}, {"atoms": "Si8–Si7", "group": "SiH₂(Si)", "length_ang": 2.36, "bond_order": 0.94, "charge": 0.21, "angle_from_the_leaving_atom": 85}, {"atoms": "Si8–Si10", "group": "SiH₂(Si)", "length_ang": 2.42, "bond_order": 0.83, "charge": 0.12, "angle_from_the_leaving_atom": 174}, {"atoms": "Si8–F12", "group": "F", "length_ang": 1.691, "bond_order": 0.51, "charge": -0.59, "hydrogen_bonds_accepted": 1, "angle_from_the_leaving_atom": 81}], "other_changing_bonds": [{"atoms": "H9–H30", "length_ang": 1.056, "bond_order": 0.35}, {"atoms": "F11–H30", "length_ang": 1.106, "bond_order": 0.45}]}, {"point": "the products' complex", "molecules": "Si₉H₁₃F + F⁻ + NH₄⁺ + H₂ + 3 H₂O", "free_energy_at_25_C_kJ_per_mol": {"ωB97M-V": -5.6, "PBE0-D3(BJ)": 5.1, "r²SCAN-D4": -4.7, "LC-ωPBE-D3(BJ)": -0.6, "ωB97M-V in C-PCM": 5.3}, "energy_without_thermal_terms_by_ωB97M-V_kJ_per_mol": -42.4, "centre": "Si8", "centre's_charge": 0.58, "centre's_neighbours": [{"atoms": "Si8–H9", "group": "H₂, which leaves", "length_ang": 5.142, "bond_order": 0, "charge": -0.01}, {"atoms": "Si8–Si4", "group": "SiH(Si)(Si)", "length_ang": 2.378, "bond_order": 0.94, "charge": 0.01}, {"atoms": "Si8–Si7", "group": "SiH₂(Si)", "length_ang": 2.353, "bond_order": 0.96, "charge": 0.21}, {"atoms": "Si8–Si10", "group": "SiH₂(Si)", "length_ang": 2.35, "bond_order": 0.96, "charge": 0.2}, {"atoms": "Si8–F12", "group": "F", "length_ang": 1.655, "bond_order": 0.59, "charge": -0.57, "hydrogen_bonds_accepted": 1}]}], "barrier": {"at_25_C_kJ_per_mol": {"ωB97M-V": 117.6, "PBE0-D3(BJ)": 112.5, "r²SCAN-D4": 104.9, "LC-ωPBE-D3(BJ)": 125.9, "ωB97M-V in C-PCM": 121.8}, "range_over_the_methods_kJ_per_mol": 21.0, "that_range_as_percent_of_ωB97M-V's_barrier": 18, "by_ωB97M-V_it_runs": "from the separate reactants to saddle 2", "its_parts_by_ωB97M-V_kJ_per_mol": {"energy_in_a_vacuum": 73.3, "the_continuum": -2.3, "zero_point_energy": -4.9, "thermal_enthalpy": 3.4, "minus_T_times_entropy": 48.1}, "the_same_rise_by_the_structures'_B3LYP-D4_kJ_per_mol": 135.0}, "rates": [{"celsius": 25, "barrier_by_ωB97M-V_kJ_per_mol": 117.6, "log10_of_the_rate_per_second_with_1_mol_per_L_of_etchant_with_its_parts_together": {"ωB97M-V": -7.8, "PBE0-D3(BJ)": -6.9, "r²SCAN-D4": -5.6, "LC-ωPBE-D3(BJ)": -9.3, "ωB97M-V in C-PCM": -8.6}}, {"celsius": 80, "barrier_by_ωB97M-V_kJ_per_mol": 127.2, "log10_of_the_rate_per_second_with_1_mol_per_L_of_etchant_with_its_parts_together": {"ωB97M-V": -6.0, "PBE0-D3(BJ)": -5.2, "r²SCAN-D4": -4.1, "LC-ωPBE-D3(BJ)": -7.2, "ωB97M-V in C-PCM": -6.6}}], "net_reaction": {"about": "That bond's reaction with the neutral reagent, between separate molecules in the continuum with no explicit water, each at 1 mol/L but for water, which is pure. Against eight measured equilibria, ωB97M-V's net reactions are 28 kJ/mol (109%) too favourable for the four in which HF replaces a borate's OH, and 6 (47%) off on average for the rest. Against the NBS tables (Wagman et al., J. Phys. Chem. Ref. Data 11, Suppl. 2, 1982), ωB97M-V in SMD hydrates a lone HF 14 kJ/mol (43%) too weakly, and a water 4 kJ/mol (16%) too strongly, which by itself makes the side with HF too high.", "smiles": "F + [SiH2]1[SiH]2[SiH2][SiH]3[SiH2][SiH]1[SiH2][SiH]3[SiH2]2 >> F[Si]12[SiH2][SiH]3[SiH2][SiH]([SiH2][SiH]1[SiH2]3)[SiH2]2 + [H][H]", "free_energy_at_25_C_kJ_per_mol": {"ωB97M-V": -67.8, "PBE0-D3(BJ)": -58.8, "r²SCAN-D4": -73.8, "LC-ωPBE-D3(BJ)": -62.0, "CCSD(T)": -63.7, "ωB97M-V in C-PCM": -72.3}, "energy_without_thermal_terms_by_ωB97M-V_kJ_per_mol": -63.1}, "starts_in_the_search": 9065, "doubts": ["Some of these results are doubtful; see the notes after them."], "series": ["Si–H on cages cut from silicon, in which what changes is the site", "Si–H on the dimer of a nine-atom cage cut from Si(100) and capped with H with each etchant"], "structures_ang": {"the separate cluster": ["Si 0.179 0.973 -2.211", "Si -1.474 -0.580 -1.582", "Si -2.588 0.202 0.332", "Si -0.836 0.200 1.903", "Si 0.384 2.157 1.434", "Si 1.636 1.467 -0.430", "Si 2.528 -0.532 0.420", "Si 0.584 -1.581 1.232", "Si -0.446 -2.489 -0.679", "H 0.963 0.425 -3.353", "H -0.476 2.228 -2.677", "H -2.379 -0.870 -2.729", "H -3.673 -0.747 0.709", "H -3.185 1.555 0.165", "H -1.294 0.101 3.315", "H 1.299 2.521 2.551", "H -0.507 3.316 1.160", "H 2.668 2.452 -0.860", "H 3.221 -1.360 -0.605", "H 3.495 -0.233 1.513", "H 0.843 -2.577 2.307", "H 0.540 -3.127 -1.593", "H -1.480 -3.500 -0.323"], "the reactants' complex": ["Si -2.915 0.936 3.147", "Si -0.897 -0.066 3.829", "Si -0.930 -2.328 3.197", "Si -0.972 -2.137 0.852", "Si -3.208 -1.653 0.310", "Si -3.312 0.631 0.847", "Si -1.436 1.397 -0.338", "Si 0.204 -0.130 0.381", "H 1.320 -0.314 -0.575", "Si 0.870 0.695 2.478", "F 3.416 -0.746 -2.630", "F 1.951 -2.524 -2.478", "N 1.432 1.018 -3.345", "O -0.355 -1.232 -3.249", "O 3.912 0.923 -0.594", "O 2.034 2.832 -1.221", "H -4.040 0.350 3.931", "H -2.873 2.395 3.445", "H -0.681 0.149 5.287", "H 0.305 -3.012 3.674", "H -2.108 -3.073 3.719", "H -0.427 -3.327 0.142", "H -4.173 -2.495 1.067", "H -3.468 -1.835 -1.146", "H -4.589 1.287 0.450", "H -1.679 1.321 -1.805", "H -1.059 2.797 -0.001", "H 2.151 0.091 2.939", "H 1.025 2.175 2.472", "H 2.640 -1.721 -2.532", "H 1.432 1.736 -2.591", "H 1.456 1.475 -4.262", "H 2.276 0.418 -3.214", "H 0.602 0.396 -3.280", "H -1.103 -1.378 -2.652", "H 0.370 -1.798 -2.905", "H 4.829 1.220 -0.688", "H 3.775 0.270 -1.323", "H 1.503 3.057 -0.443", "H 2.725 2.202 -0.896"], "saddle 1": ["Si 3.173 1.495 -2.330", "Si 1.072 2.491 -1.984", "Si 1.197 3.774 -0.023", "Si 1.507 2.118 1.622", "Si 3.780 1.553 1.427", "Si 3.746 0.178 -0.474", "Si 1.874 -1.102 0.140", "Si 0.005 0.436 0.863", "H -0.510 -0.676 1.713", "Si -0.505 0.838 -1.402", "F -1.375 1.458 1.422", "F -3.288 -1.957 -2.038", "N -1.588 -3.293 1.688", "O -4.079 -0.258 -0.432", "O -3.557 -1.326 2.137", "O -1.041 -3.268 -1.063", "H 3.118 0.645 -3.557", "H 4.195 2.551 -2.590", "H 0.678 3.285 -3.186", "H 2.290 4.788 -0.068", "H -0.082 4.514 0.185", "H 1.171 2.666 2.971", "H 4.644 2.764 1.322", "H 4.266 0.773 2.603", "H 5.056 -0.499 -0.718", "H 1.595 -2.091 -0.965", "H 2.370 -1.983 1.256", "H -0.352 -0.351 -2.289", "H -1.874 1.384 -1.669", "H -3.613 -1.263 -1.405", "H -1.358 -3.297 0.663", "H -2.323 -2.570 1.878", "H -0.743 -3.064 2.223", "H -1.925 -4.218 1.973", "H -5.019 -0.043 -0.558", "H -3.600 0.578 -0.571", "H -3.744 -0.911 1.268", "H -3.162 -0.615 2.666", "H -0.233 -2.753 -1.226", "H -1.765 -2.752 -1.471"], "intermediate 1": ["Si -1.620 -2.396 3.497", "Si -2.293 -0.150 3.300", "Si -0.350 1.161 3.195", "Si 0.586 0.473 1.148", "Si 1.618 -1.579 1.642", "Si -0.240 -3.010 1.697", "Si -1.260 -2.276 -0.285", "Si -1.341 0.175 -0.199", "H -1.384 0.320 -1.679", "Si -3.244 0.223 1.176", "F -1.353 2.192 -0.228", "F -0.293 1.781 -4.067", "N 0.824 -0.699 -3.567", "O 3.045 -0.059 -2.015", "O 2.734 2.672 -1.530", "O 0.089 3.083 -2.136", "H -2.826 -3.274 3.521", "H -0.920 -2.591 4.800", "H -3.198 0.210 4.430", "H 0.557 0.936 4.356", "H -0.700 2.611 3.177", "H 1.547 1.490 0.641", "H 2.414 -1.529 2.901", "H 2.547 -2.002 0.550", "H 0.129 -4.452 1.808", "H -0.379 -2.763 -1.402", "H -2.558 -2.995 -0.496", "H -3.998 1.510 1.197", "H -4.225 -0.851 0.848", "H -0.470 2.743 -1.369", "H 0.334 0.197 -3.780", "H 1.654 -0.501 -2.952", "H 0.185 -1.341 -3.084", "H 1.136 -1.137 -4.440", "H 3.111 -0.531 -1.171", "H 2.971 0.895 -1.779", "H 3.339 3.223 -2.052", "H 2.922 2.898 -0.604", "H -0.126 2.381 -3.171", "H 1.036 2.963 -1.878"], "saddle 2": ["Si 2.986 -3.314 0.194", "Si 1.435 -2.630 -1.436", "Si -0.666 -2.571 -0.392", "Si -0.341 -0.750 1.060", "Si 0.811 -1.659 2.900", "Si 2.985 -1.853 2.037", "Si 3.333 0.309 1.181", "Si 1.256 0.752 0.151", "H 0.907 1.735 1.651", "Si 1.697 -0.349 -1.958", "F -0.808 2.904 2.259", "F 0.910 2.239 -0.578", "N -2.830 2.801 0.339", "O -1.300 2.851 -2.088", "O -4.007 0.290 -0.282", "O -2.477 0.391 -2.549", "H 2.666 -4.700 0.642", "H 4.359 -3.346 -0.386", "H 1.497 -3.562 -2.599", "H -0.998 -3.821 0.347", "H -1.750 -2.332 -1.385", "H -1.602 -0.075 1.470", "H 0.812 -0.736 4.070", "H 0.237 -2.958 3.349", "H 4.001 -2.286 3.040", "H 4.463 0.312 0.207", "H 3.676 1.269 2.266", "H 3.049 -0.088 -2.539", "H 0.718 -0.047 -3.048", "H 0.068 2.311 1.934", "H -3.531 3.527 0.512", "H -2.342 2.988 -0.560", "H -3.297 1.869 0.262", "H -2.128 2.802 1.107", "H -0.415 2.713 -1.697", "H -1.194 3.544 -2.757", "H -3.679 -0.435 0.272", "H -3.482 0.233 -1.119", "H -2.963 0.393 -3.387", "H -2.055 1.280 -2.491"], "the products' complex": ["Si 0.479 1.426 -3.842", "Si -0.949 0.233 -2.402", "Si -2.240 1.749 -1.155", "Si -0.571 2.842 0.094", "Si 0.389 4.395 -1.392", "Si 1.781 2.996 -2.669", "Si 2.949 1.922 -0.932", "Si 1.121 1.191 0.357", "H -2.969 -1.919 0.168", "Si 0.303 -0.756 -0.674", "F -0.934 -2.035 3.586", "F 1.529 0.958 1.944", "N -0.971 -3.922 1.791", "O 1.844 -3.709 1.343", "O -1.933 0.133 2.521", "O 1.612 -1.690 3.170", "H 1.378 0.473 -4.552", "H -0.336 2.134 -4.868", "H -1.755 -0.756 -3.170", "H -3.016 2.701 -1.994", "H -3.186 1.009 -0.275", "H -1.033 3.422 1.382", "H -0.640 5.109 -2.195", "H 1.214 5.404 -0.673", "H 2.680 3.728 -3.604", "H 3.776 2.911 -0.188", "H 3.815 0.799 -1.377", "H 1.397 -1.647 -1.145", "H -0.598 -1.519 0.223", "H -3.673 -2.208 0.123", "H -1.564 -3.670 0.994", "H -1.036 -3.168 2.546", "H -1.272 -4.830 2.158", "H 1.700 -0.794 2.804", "H 0.025 -3.975 1.484", "H 1.854 -2.925 1.952", "H -2.358 -0.154 1.701", "H -1.565 -0.702 2.919", "H 0.638 -1.787 3.368", "H 2.115 -3.365 0.479"]}, "notes_on_the_results": {"doubts": ["For saddle 1: the surface is so flat that the vibrations don't confirm it as a saddle."]}, "run_times": ["search by a learned potential (OrbMol-v2) plus a model of solvation (40 atoms): 1,189 s on 32 vCPUs (Intel Xeon).", "convergence of saddles, with the descents to their ends, by B3LYP-D4 in C-PCM water, in PySCF, 3 runs (40 atoms): 2,692 to 21,598 s each on 16 vCPUs (Intel Xeon).", "relaxation of the lowest candidates by B3LYP-D4 in C-PCM water, in PySCF, 5 runs (23 to 40 atoms): 46 to 2,580 s each on 16 vCPUs (AMD EPYC).", "vibrations by B3LYP-D4 in C-PCM water, in PySCF, 12 runs (23 to 40 atoms): 396 to 2,360 s each on 32 vCPUs (AMD EPYC, Intel Xeon).", "def2-TZVPD single points in PySCF, in four functionals in SMD water, and in ωB97M-V also in C-PCM and a vacuum, 7 runs (40 atoms): 850 to 1,568 s each on 16 vCPUs (AMD EPYC, Intel Xeon).", "search by a learned potential (OrbMol-v2) plus a model of solvation, 3 runs (17 to 23 atoms): 33 to 483 s each on 16 vCPUs (AMD EPYC).", "relaxation of the lowest candidates by B3LYP-D4 in C-PCM water, in PySCF, 3 runs (2 to 17 atoms): 12 to 150 s each on 4 vCPUs (AMD EPYC).", "vibrations by B3LYP-D4 in C-PCM water, in PySCF (17 atoms): 161 s on 16 vCPUs (AMD EPYC).", "search by a learned potential (OrbMol-v2) plus a model of solvation, 2 runs (2 atoms): 11 to 13 s each on 4 vCPUs (AMD EPYC).", "vibrations by B3LYP-D4 in C-PCM water, in PySCF, 2 runs (2 atoms): 4 to 7 s each on 4 vCPUs (AMD EPYC).", "def2-TZVPD single points in PySCF, in four functionals in SMD water, and in ωB97M-V also in C-PCM and a vacuum, 5 runs (2 to 23 atoms): 5 to 655 s each on 4 vCPUs (AMD EPYC, Intel Xeon)."]}